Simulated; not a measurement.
{"formula": "Pr2NF3", "space_group": "C2/m", "property": "effective masses", "method": {"name": "r²SCAN without spin–orbit coupling or phonons, as the bare bands' conductivity masses, averaged over each edge's carriers at 300 K", "program": "Our DFT code and BoltzTraP2 26.3.1", "known_error": "We have no test with 4f electrons in the core, and in our tests against HSE06 with spin–orbit coupling, r²SCAN's mean masses were 8% off for the electrons of 12 semiconductors and 13% off for the holes of nine, which were mostly too light."}, "notes": ["A carrier's mass is the harmonic mean over directions.", "The distance to the next band is the least at one k-point, among the states within 0.1 eV of the edge.", "Real 4f levels, which are left out, can lie within the gap, and then take the place of a band edge.", "Values are capped at 50 mₑ. A heavier mass is only rough, and the interpolation's noise can make it far too light.", "Coordinates of k are in the reciprocal axes of the conventional cell.", "The remaining notes are on the crystal's structure and ground state.", "Pr is calculated as trivalent, with its 4f electrons held in the core, so their moment and levels are left out. Its PAW file is pslibrary's, regenerated with an added f projector that was set by agreement with VASP.", "Pr's filled 4f level can really lie above the anions' bands, and narrow the gap greatly.", "The gap in r²SCAN is usually too narrow, unless a real 4f level lies inside it."], "caution": "Some of these results are doubtful; see the notes after them.", "values": {"electron_mass_mₑ": 2.6, "electron_masses_by_direction_mₑ": {"along b": 2.1, "at 6° from c": 2.2, "at 6° from the normal to the bc plane": 3.9}, "electron_density_of_states_mass_mₑ": 5.4, "effective_density_of_conduction_states_at_300_K_per_cm3": 3.1e+20, "conduction_bottom_at": "near k = (1, 0.27, 0)", "distance_to_the_next_conduction_band_eV": 0.45, "hole_mass_mₑ": 2.2, "hole_masses_by_direction_mₑ": {"along b": 0.76, "along c": 14, "normal to the bc plane": "over 50"}, "hole_density_of_states_mass_mₑ": 6.3, "effective_density_of_valence_states_at_300_K_per_cm3": 4e+20, "valence_top_at": "zone-boundary point k = (0.5, 0.5, 0)", "distance_to_the_next_valence_band_eV": 0.64}, "structure": {"cell": {"a": 13.728, "b": 4.043, "c": 7.064, "beta": 99.91}, "sites": [["Pr", "4i", 0.1076, 0, 0.3863], ["Pr", "4i", 0.3773, 0, 0.1446], ["N", "4i", 0.0657, 0, 0.698], ["F", "4i", 0.1995, 0, 0.0927], ["F", "4i", 0.3129, 0, 0.4654], ["F", "4i", 0.431, 0, 0.8279]], "relaxed_in": "r²SCAN", "starting_structure": "a guess, made by putting other elements into another crystal's structure, and relaxing or resizing it with learned potentials"}, "ground_state": {"method": "r²SCAN", "program": "our DFT code", "energy_above_hull_meV_per_atom": 0, "magnetic_order_without_4f_moments": "none"}, "notes_on_the_results": {"notes": ["Holes, whose edge lies at the zone-boundary point k = (0.5, 0.5, 0): 0.76 mₑ along b, 13.5 along c and 720 normal to the bc plane, with a harmonic mean of 2.17. Their density-of-states mass, with all bands and valleys, is 6.28 mₑ. At the edge's own wavevector, the next band lies 0.71 eV lower. Among the states within 0.1 eV of the edge, that vertical distance falls to about 0.64 eV.", "HSE06 puts the conduction bottom at Γ, so the electrons' masses may differ from these."]}, "run_times": {"this_property": ["Our DFT code, r²SCAN single point with band energies, 2 runs (12 atoms, 60 k-points): 6 s (bands at 2 k-points) and 15 s (bands at 80 k-points) on 4 vCPUs (Intel Xeon).", "Our DFT code, r²SCAN single point with band energies, 4 runs (12 atoms, 60 k-points): from 9 s (bands at 267 k-points) to 15 s (bands at 320 k-points) on 16 vCPUs (Intel Xeon), summing to 43 s.", "BoltzTraP2, band interpolation and Boltzmann transport (12 atoms, 2 bands, 587 irreducible k-points): 7 s on 4 vCPUs (AMD EPYC).", "Together these used 13 vCPU-minutes."]}}